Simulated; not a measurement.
{"formula": "Rb3Mo2Br9", "space_group": "P6_3/mmc", "property": "shifts of the vibrations at Γ with pressure", "method": {"name": "harmonic modes at Γ, from force constants by displacements in r²SCAN+U+rVV10, in cells with 2% less and more volume, with the shape and atoms relaxed, in the same magnetic order", "program": "The DFT code, with our own scripts for the modes and their slopes", "known_error": "We haven't tested a magnet's slopes against measurement, but in 14 insulators without moments, half of 62 measured slopes, all under 10 cm⁻¹ per GPa, were met within 0.4."}, "notes": ["A Grüneisen parameter is −d ln ν/d ln V, and a slope is that times the frequency over the bulk modulus, both at zero pressure and 0 K.", "Under 50 cm⁻¹ neither a Grüneisen parameter nor a slope counts as a value, since a small error in the forces can change them much.", "In our tests, two codes' Grüneisen parameters differed by up to 0.15 for lines above 170 cm⁻¹, and mostly by up to 0.4 for those from 90 to 150, and none under 90 was compared. For a line near 90 cm⁻¹ that pressure softens fast, they were −5.9 and −4.4.", "Polar modes are taken at their transverse frequencies.", "The magnetic order lowers the symmetry, and so splits some lines. Their means are given.", "The remaining notes are on the crystal's structure and ground state.", "r²SCAN+U+rVV10 can choose the wrong magnetic order, or give one to a crystal that really has none."], "caution": "Some of these results are doubtful; see the notes after them.", "values": {"highest_mode_slope_cm-1_per_GPa": 7.4, "highest_mode_gruneisen_parameter": 0.48, "least_gruneisen_parameter_of_modes_from_50_cm-1": 0.3, "modes": [{"frequency_cm-1": 12, "symmetry": "E2u", "allowed_in": "neither Raman nor infrared", "gruneisen_parameter": null, "slope_cm-1_per_GPa": null, "kinetic_energy_and_motion": "Br 67%, Rb 26%; turns Mo₂Br₉ groups"}, {"frequency_cm-1": 14, "symmetry": "A2g", "allowed_in": "neither Raman nor infrared", "gruneisen_parameter": null, "slope_cm-1_per_GPa": null, "kinetic_energy_and_motion": "Br 100%; turns Mo₂Br₉ groups"}, {"frequency_cm-1": 22, "symmetry": "E2g", "allowed_in": "Raman", "gruneisen_parameter": null, "slope_cm-1_per_GPa": null, "kinetic_energy_and_motion": "Br 66%, Mo 20%; shifts Mo₂Br₉ groups"}, {"frequency_cm-1": 23, "symmetry": "E1g", "allowed_in": "Raman", "gruneisen_parameter": null, "slope_cm-1_per_GPa": null, "kinetic_energy_and_motion": "Br 91%; turns Mo₂Br₉ groups"}, {"frequency_cm-1": 28, "symmetry": "B1u", "allowed_in": "neither Raman nor infrared", "gruneisen_parameter": null, "slope_cm-1_per_GPa": null, "kinetic_energy_and_motion": "Br 100%; turns Mo₂Br₉ groups"}, {"frequency_cm-1": 35, "symmetry": "B1g", "allowed_in": "neither Raman nor infrared", "gruneisen_parameter": null, "slope_cm-1_per_GPa": null, "kinetic_energy_and_motion": "Br 46%, Rb 42%; shifts Mo₂Br₉ groups"}, {"frequency_cm-1": 41, "symmetry": "E1u", "allowed_in": "infrared", "gruneisen_parameter": null, "slope_cm-1_per_GPa": null, "kinetic_energy_and_motion": "Rb 57%, Br 40%"}, {"frequency_cm-1": 43, "symmetry": "B2g", "allowed_in": "neither Raman nor infrared", "gruneisen_parameter": null, "slope_cm-1_per_GPa": null, "kinetic_energy_and_motion": "Br 100%; bends Mo₂Br₉ groups"}, {"frequency_cm-1": 45, "symmetry": "E2g", "allowed_in": "Raman", "gruneisen_parameter": null, "slope_cm-1_per_GPa": null, "kinetic_energy_and_motion": "Br 82%, Rb 18%; bends Mo₂Br₉ groups"}, {"frequency_cm-1": 46, "symmetry": "A2u", "allowed_in": "infrared", "gruneisen_parameter": null, "slope_cm-1_per_GPa": null, "kinetic_energy_and_motion": "Rb 88%"}, {"frequency_cm-1": 49, "symmetry": "E1g", "allowed_in": "Raman", "gruneisen_parameter": null, "slope_cm-1_per_GPa": null, "kinetic_energy_and_motion": "Rb 94%"}, {"frequency_cm-1": 50, "symmetry": "B2u", "allowed_in": "neither Raman nor infrared", "gruneisen_parameter": null, "slope_cm-1_per_GPa": null, "kinetic_energy_and_motion": "Rb 54%, Br 40%"}, {"frequency_cm-1": 50, "symmetry": "E2g", "allowed_in": "Raman", "gruneisen_parameter": null, "slope_cm-1_per_GPa": null, "kinetic_energy_and_motion": "Rb 90%"}, {"frequency_cm-1": 51, "symmetry": "A1u", "allowed_in": "neither Raman nor infrared", "gruneisen_parameter": 2.3, "slope_cm-1_per_GPa": 7.1, "kinetic_energy_and_motion": "Br 100%; bends Mo₂Br₉ groups"}, {"frequency_cm-1": 52, "symmetry": "B1g", "allowed_in": "neither Raman nor infrared", "gruneisen_parameter": 2.8, "slope_cm-1_per_GPa": 8.8, "kinetic_energy_and_motion": "Rb 66%, Br 21%"}, {"frequency_cm-1": 53, "symmetry": "E2u", "allowed_in": "neither Raman nor infrared", "gruneisen_parameter": 2.9, "slope_cm-1_per_GPa": 9.5, "kinetic_energy_and_motion": "Rb 73%, Br 22%"}, {"frequency_cm-1": 55, "symmetry": "A1g", "allowed_in": "Raman", "gruneisen_parameter": 1.5, "slope_cm-1_per_GPa": 4.9, "kinetic_energy_and_motion": "Rb 92%"}, {"frequency_cm-1": 56, "symmetry": "E1u", "allowed_in": "infrared", "gruneisen_parameter": 2.4, "slope_cm-1_per_GPa": 8.4, "kinetic_energy_and_motion": "Rb 77%, Br 18%"}, {"frequency_cm-1": 59, "symmetry": "B1g", "allowed_in": "neither Raman nor infrared", "gruneisen_parameter": 1.4, "slope_cm-1_per_GPa": 5.1, "kinetic_energy_and_motion": "Rb 89%"}, {"frequency_cm-1": 59, "symmetry": "E2g", "allowed_in": "Raman", "gruneisen_parameter": 2.0, "slope_cm-1_per_GPa": 7.5, "kinetic_energy_and_motion": "Rb 73%, Br 23%"}, {"frequency_cm-1": 60, "symmetry": "A2u", "allowed_in": "infrared", "gruneisen_parameter": 1.6, "slope_cm-1_per_GPa": 5.8, "kinetic_energy_and_motion": "Rb 86%"}, {"frequency_cm-1": 63, "symmetry": "E1u", "allowed_in": "infrared", "gruneisen_parameter": 1.9, "slope_cm-1_per_GPa": 7.2, "kinetic_energy_and_motion": "Br 60%, Rb 40%; bends Mo₂Br₉ groups"}, {"frequency_cm-1": 74, "symmetry": "A2g", "allowed_in": "neither Raman nor infrared", "gruneisen_parameter": 0.8, "slope_cm-1_per_GPa": 3.5, "kinetic_energy_and_motion": "Br 100%; bends Mo₂Br₉ groups"}, {"frequency_cm-1": 75, "symmetry": "B1u", "allowed_in": "neither Raman nor infrared", "gruneisen_parameter": 0.9, "slope_cm-1_per_GPa": 4.3, "kinetic_energy_and_motion": "Br 100%; bends Mo₂Br₉ groups"}, {"frequency_cm-1": 80, "symmetry": "E2u", "allowed_in": "neither Raman nor infrared", "gruneisen_parameter": 0.9, "slope_cm-1_per_GPa": 4.4, "kinetic_energy_and_motion": "Br 97%; bends Mo₂Br₉ groups"}, {"frequency_cm-1": 81, "symmetry": "A1g", "allowed_in": "Raman", "gruneisen_parameter": 1.5, "slope_cm-1_per_GPa": 7.6, "kinetic_energy_and_motion": "Br 76%, Mo 17%; bends Mo₂Br₉ groups"}, {"frequency_cm-1": 84, "symmetry": "E1g", "allowed_in": "Raman", "gruneisen_parameter": 1.1, "slope_cm-1_per_GPa": 6.0, "kinetic_energy_and_motion": "Br 88%; bends Mo₂Br₉ groups"}, {"frequency_cm-1": 85, "symmetry": "B2u", "allowed_in": "neither Raman nor infrared", "gruneisen_parameter": 0.5, "slope_cm-1_per_GPa": 2.6, "kinetic_energy_and_motion": "Rb 44%, Br 41%; bends Mo₂Br₉ groups"}, {"frequency_cm-1": 90, "symmetry": "E1u", "allowed_in": "infrared", "gruneisen_parameter": 1.1, "slope_cm-1_per_GPa": 5.8, "kinetic_energy_and_motion": "Br 96%; bends Mo₂Br₉ groups"}, {"frequency_cm-1": 94, "symmetry": "E2g", "allowed_in": "Raman", "gruneisen_parameter": 1.4, "slope_cm-1_per_GPa": 7.8, "kinetic_energy_and_motion": "Br 95%; bends Mo₂Br₉ groups"}, {"frequency_cm-1": 103, "symmetry": "E1g", "allowed_in": "Raman", "gruneisen_parameter": 0.7, "slope_cm-1_per_GPa": 4.3, "kinetic_energy_and_motion": "Br 85%; bends Mo₂Br₉ groups"}, {"frequency_cm-1": 104, "symmetry": "E2g", "allowed_in": "Raman", "gruneisen_parameter": 0.7, "slope_cm-1_per_GPa": 4.2, "kinetic_energy_and_motion": "Br 90%; bends Mo₂Br₉ groups"}, {"frequency_cm-1": 105, "symmetry": "E2u", "allowed_in": "neither Raman nor infrared", "gruneisen_parameter": 0.8, "slope_cm-1_per_GPa": 5.0, "kinetic_energy_and_motion": "Br 83%, Mo 16%; bends Mo₂Br₉ groups"}, {"frequency_cm-1": 105, "symmetry": "E1u", "allowed_in": "infrared", "gruneisen_parameter": 0.7, "slope_cm-1_per_GPa": 4.8, "kinetic_energy_and_motion": "Br 90%; bends Mo₂Br₉ groups"}, {"frequency_cm-1": 106, "symmetry": "A2u", "allowed_in": "infrared", "gruneisen_parameter": 0.7, "slope_cm-1_per_GPa": 4.7, "kinetic_energy_and_motion": "Br 91%; bends Mo₂Br₉ groups"}, {"frequency_cm-1": 107, "symmetry": "B1g", "allowed_in": "neither Raman nor infrared", "gruneisen_parameter": 0.9, "slope_cm-1_per_GPa": 5.9, "kinetic_energy_and_motion": "Br 94%; bends Mo₂Br₉ groups"}, {"frequency_cm-1": 115, "symmetry": "B2u", "allowed_in": "neither Raman nor infrared", "gruneisen_parameter": 0.6, "slope_cm-1_per_GPa": 4.3, "kinetic_energy_and_motion": "Br 82%, Mo 17%; bends Mo₂Br₉ groups"}, {"frequency_cm-1": 116, "symmetry": "A1g", "allowed_in": "Raman", "gruneisen_parameter": 0.6, "slope_cm-1_per_GPa": 4.4, "kinetic_energy_and_motion": "Br 80%, Mo 20%; bends Mo₂Br₉ groups"}, {"frequency_cm-1": 132, "symmetry": "E1g", "allowed_in": "Raman", "gruneisen_parameter": 0.4, "slope_cm-1_per_GPa": 3.5, "kinetic_energy_and_motion": "Br 90%; stretches Mo–Br antisymmetrically"}, {"frequency_cm-1": 132, "symmetry": "E2u", "allowed_in": "neither Raman nor infrared", "gruneisen_parameter": 0.5, "slope_cm-1_per_GPa": 3.8, "kinetic_energy_and_motion": "Br 88%; stretches Mo–Br antisymmetrically"}, {"frequency_cm-1": 162, "symmetry": "E2g", "allowed_in": "Raman", "gruneisen_parameter": 0.5, "slope_cm-1_per_GPa": 5.0, "kinetic_energy_and_motion": "Br 98%; stretches Mo–Br"}, {"frequency_cm-1": 163, "symmetry": "E1u", "allowed_in": "infrared", "gruneisen_parameter": 0.6, "slope_cm-1_per_GPa": 5.5, "kinetic_energy_and_motion": "Br 97%; stretches Mo–Br"}, {"frequency_cm-1": 166, "symmetry": "A2u", "allowed_in": "infrared", "gruneisen_parameter": 0.3, "slope_cm-1_per_GPa": 3.2, "kinetic_energy_and_motion": "Br 84%, Mo 15%; stretches Mo–Br"}, {"frequency_cm-1": 170, "symmetry": "B1g", "allowed_in": "neither Raman nor infrared", "gruneisen_parameter": 0.44, "slope_cm-1_per_GPa": 4.5, "kinetic_energy_and_motion": "Br 88%; stretches Mo–Br"}, {"frequency_cm-1": 185, "symmetry": "B2u", "allowed_in": "neither Raman nor infrared", "gruneisen_parameter": 0.66, "slope_cm-1_per_GPa": 7.5, "kinetic_energy_and_motion": "Br 97%; stretches Mo–Br symmetrically"}, {"frequency_cm-1": 185, "symmetry": "A1g", "allowed_in": "Raman", "gruneisen_parameter": 0.7, "slope_cm-1_per_GPa": 8.0, "kinetic_energy_and_motion": "Br 96%; stretches Mo–Br symmetrically"}, {"frequency_cm-1": 229, "symmetry": "E1g", "allowed_in": "Raman", "gruneisen_parameter": 0.48, "slope_cm-1_per_GPa": 6.7, "kinetic_energy_and_motion": "Mo 59%, Br 41%; stretches Mo–Br antisymmetrically"}, {"frequency_cm-1": 234, "symmetry": "E2u", "allowed_in": "neither Raman nor infrared", "gruneisen_parameter": 0.53, "slope_cm-1_per_GPa": 7.6, "kinetic_energy_and_motion": "Mo 58%, Br 42%; stretches Mo–Br antisymmetrically"}, {"frequency_cm-1": 235, "symmetry": "A2u", "allowed_in": "infrared", "gruneisen_parameter": 0.48, "slope_cm-1_per_GPa": 6.9, "kinetic_energy_and_motion": "Mo 55%, Br 44%; stretches Mo–Br"}, {"frequency_cm-1": 244, "symmetry": "E2g", "allowed_in": "Raman", "gruneisen_parameter": 0.4, "slope_cm-1_per_GPa": 6.0, "kinetic_energy_and_motion": "Mo 64%, Br 36%; stretches Mo–Br"}, {"frequency_cm-1": 248, "symmetry": "E1u", "allowed_in": "infrared", "gruneisen_parameter": 0.45, "slope_cm-1_per_GPa": 6.8, "kinetic_energy_and_motion": "Mo 64%, Br 36%; stretches Mo–Br"}, {"frequency_cm-1": 251, "symmetry": "B1g", "allowed_in": "neither Raman nor infrared", "gruneisen_parameter": 0.43, "slope_cm-1_per_GPa": 6.7, "kinetic_energy_and_motion": "Mo 56%, Br 43%; stretches Mo–Br"}, {"frequency_cm-1": 254, "symmetry": "B2u", "allowed_in": "neither Raman nor infrared", "gruneisen_parameter": 0.44, "slope_cm-1_per_GPa": 6.9, "kinetic_energy_and_motion": "Mo 60%, Br 40%; stretches Mo–Br symmetrically"}, {"frequency_cm-1": 254, "symmetry": "A1g", "allowed_in": "Raman", "gruneisen_parameter": 0.48, "slope_cm-1_per_GPa": 7.4, "kinetic_energy_and_motion": "Mo 58%, Br 42%; stretches Mo–Br symmetrically"}], "bulk_modulus_GPa": 16, "percent_change_of_axes_for_1_percent_of_volume": {"a": 0.29, "c": 0.41}}, "structure": {"cell": {"a": 7.42, "c": 18.756}, "sites": [["Rb", "2b", 0, 0, 0.25], ["Rb", "4f", "1/3", "2/3", 0.0668], ["Mo", "4f", "1/3", "2/3", 0.6622], ["Br", "6h", 0.5013, 1.0026, 0.25], ["Br", "12k", 0.1677, 0.3354, 0.5868]], "relaxed_in": "r²SCAN+U+rVV10 (U = 2.7 eV on Mo)", "starting_structure": "a measured one from the Crystallography Open Database"}, "ground_state": {"method": "r²SCAN+U+rVV10", "program": "dft", "energy_above_hull_meV_per_atom": 0, "magnetic_order": "antiferromagnetic"}, "notes_on_the_results": {"notes": ["The lowest frequency is too near zero to tell whether the crystal would distort, since for such a vibration a real one under 20 cm⁻¹ can't be told from an imaginary one.", "In its harmonic spectrum, by frozen waves, a mode at Γ or on the zone's boundary is too soft, beside the calculation's noise, to be sure of its frequency or that it's real.", "The remaining notes are on the crystal's structure and ground state.", "A U works against bonds between atoms of Mo or W, and favours moments in their place. In this crystal, atoms of Mo or W have moments, and their polyhedra share edges or faces. Not all such neighbours really bond. But if these do, their moments, their couplings and the gap may be false, and a form with shorter bonds may be more stable.", "The gap in r²SCAN+U+rVV10 may be too narrow, but a U on Mo or W can also open a gap in a crystal that is really a metal."]}, "run_times": {"this_property": ["r²SCAN+U+rVV10 relaxation in a fixed cell, 6 runs (56 atoms, 30 k-points, spin-polarised): from 69 s (1 step) to 2.0 min (4 steps) on 16 vCPUs (AMD EPYC), summing to 9.8 min.", "r²SCAN+U+rVV10 finite-difference Γ-point phonons with their ground state, 3 runs (56 atoms, 6 k-points, spin-polarised): 15 to 18 min each on 16 vCPUs (Intel Xeon), summing to 51 min.", "Together these used 16 vCPU-hours."]}}